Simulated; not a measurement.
{"formula": "MgCo4(P2O7)4", "space_group": "P1", "property": "band gap", "method": {"name": "HSE06, without phonons or spin–orbit coupling", "program": "dft", "known_error": "In our tests on 44 magnetic insulators of 3d metals, HSE06 missed the measured gap, mostly an edge of absorption, by 0.7 eV on average, and was usually too wide."}, "notes": ["The least direct gap is taken within one spin.", "HSE06 can hold up moments and open a false gap in a compound that is really a metal, as many with one d electron or a mixed valence are.", "Coordinates of k are in the reciprocal axes of the conventional cell.", "The remaining notes are on the crystal's structure and ground state.", "r²SCAN+U can choose the wrong magnetic order, or give one to a crystal that really has none."], "values": {"band_gap_eV": 0.96, "gap_type": "indirect, but nearly direct", "valence_top_at": "zone-boundary point k = (0.5, 0.5, −0.5)", "conduction_bottom_at": "zone-boundary point k = (0.5, 0.5, 0)", "least_direct_gap_eV": 0.97, "least_direct_gap_at": "zone-boundary point k = (0.5, 0.5, −0.5)", "sizes_of_the_largest_moments_within_atomic_spheres_μB": {"Co": 3.14, "O": 0.39}}, "structure": {"cell": {"a": 6.928, "b": 8.085, "c": 9.393, "alpha": 90.77, "beta": 108.44, "gamma": 89.66}, "sites": [["Mg", "1a", 0.0034, -0.0018, 0.0037], ["Co", "1a", 0.1933, 0.1665, 0.4154], ["Co", "1a", 0.2214, 0.2364, 0.9035], ["Co", "1a", 0.6151, 0.665, 0.9284], ["Co", "1a", 0.6454, 0.7156, 0.4332], ["P", "1a", 0.3738, 0.8511, 0.6379], ["P", "1a", 0.4005, 0.5119, 0.138], ["P", "1a", 0.444, 0.0151, 0.2206], ["P", "1a", 0.4528, 0.3552, 0.7027], ["P", "1a", 0.84, 0.9046, 0.2172], ["P", "1a", 0.8496, 0.478, 0.7217], ["P", "1a", 0.9807, 0.9798, 0.6329], ["P", "1a", 0.9959, 0.3942, 0.1263], ["O", "1a", 0.014, 0.2514, 0.0214], ["O", "1a", 0.0111, 0.112, 0.5281], ["O", "1a", 0.0253, 0.0474, 0.7952], ["O", "1a", 0.0173, 0.3369, 0.2819], ["O", "1a", 0.0377, 0.0003, 0.2491], ["O", "1a", 0.0563, 0.3964, 0.769], ["O", "1a", 0.1473, 0.8357, 0.6425], ["O", "1a", 0.1637, 0.5291, 0.1267], ["O", "1a", 0.3047, 0.016, 0.0576], ["O", "1a", 0.3258, 0.349, 0.5397], ["O", "1a", 0.3937, 0.157, 0.3117], ["O", "1a", 0.388, 0.0135, 0.56], ["O", "1a", 0.4131, 0.3453, 0.0614], ["O", "1a", 0.4093, 0.2102, 0.7913], ["O", "1a", 0.4099, 0.7183, 0.5324], ["O", "1a", 0.436, 0.5223, 0.7724], ["O", "1a", 0.4382, 0.6536, 0.0423], ["O", "1a", 0.4442, 0.8482, 0.2921], ["O", "1a", 0.5155, 0.8484, 0.7965], ["O", "1a", 0.5296, 0.521, 0.2982], ["O", "1a", 0.6708, 0.0424, 0.2166], ["O", "1a", 0.6899, 0.3345, 0.7142], ["O", "1a", 0.7773, 0.8963, 0.5811], ["O", "1a", 0.7933, 0.4827, 0.0624], ["O", "1a", 0.8026, 0.5569, 0.5698], ["O", "1a", 0.8028, 0.8477, 0.0527], ["O", "1a", 0.8322, 0.6109, 0.8367], ["O", "1a", 0.8347, 0.7678, 0.3215]], "relaxed_in": "r²SCAN+U (U = 2.3 eV on Co)", "starting_structure": "a calculated one from the Materials Project"}, "ground_state": {"method": "r²SCAN+U", "program": "dft", "energy_above_hull_meV_per_atom": 113, "band_gap_eV": 0.23, "magnetic_order": "ferrimagnetic", "kind_of_order_is_decided_in_this_method": false}, "notes_on_the_results": {"notes": ["Both edges belong to the spin of the positive moments."]}, "run_times": {"this_property": ["HSE06 single point with band energies, 3 runs (41 atoms, 18 k-points, spin-polarised): from 4.8 min to 6.9 min (both of those: bands at 6 k-points) on 16 vCPUs (Intel Xeon), summing to 18 min.", "PBEsol+U single point, 2 runs (41 atoms, 8 k-points, spin-polarised): 45 to 91 s each on 4 vCPUs (Intel Xeon).", "PBEsol+U search for the lowest filling of the orbitals (41 atoms, 8 k-points, spin-polarised, light settings): 7.0 min on 4 vCPUs (Intel Xeon).", "Together these used 5.3 vCPU-hours."]}}